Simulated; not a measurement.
{"formula": "TmCd", "space_group": "Pm-3m", "property": "the elastic constants, and the bulk, shear and Young's moduli, in a hybrid", "method": {"name": "small strains in a hybrid, starting from the crystal as relaxed in HSEsol", "program": "dft", "run_in": "HSEsol", "as_run": ["The DFT code strained the relaxed crystal in HSEsol. Its stresses are corrected for a coarse k-mesh by runs of r²SCAN. r²SCAN has next to no gap there, so that correction is rough."], "in_general": "The crystal is strained slightly along each independent direction, in the hybrid that relaxed it and its own magnetic order. Each cell's atoms are relaxed on a coarse k-mesh, and r²SCAN's change of stress on a fine one corrects for that, except in a magnetic or correlated insulator, or where a strain nearly closes r²SCAN's gap. The moduli are Hill's means at 0 K. The DFT code relaxes the crystal and each strained cell's atoms, and gives the stresses. Our own scripts combine them and fit the constants.", "caveats": ["Those differ slightly, which adds to the error of any difference between the runs, and can by itself fail a check.", "Our PAW files hold the 4f electrons of Tm in the core, as those of a trivalent ion, so its 4f moments and levels are left out unless a method treats that shell by name."]}, "caution": "Some of these results are doubtful; see the notes after them.", "structure": {"cell": {"a": 3.644}, "sites": [["Tm", "1a", 0, 0, 0], ["Cd", "1b", 0.5, 0.5, 0.5]], "relaxed_in": "HSEsol", "starting_structure": "a measured one from the Crystallography Open Database"}, "values": {"bulk_modulus_in_GPa": 69, "shear_modulus_in_GPa": 36, "Young's_modulus_in_GPa": 91}, "notes_on_the_results": {"notes": ["The DFT code strained the relaxed crystal in HSEsol. Its stresses are corrected for a coarse k-mesh by runs of r²SCAN. r²SCAN has next to no gap there, so that correction is rough.", "Elastic constants in GPa (atoms relaxed under strains of about 2%): C₁₁ = 92.3, C₁₂ = 57.1, C₄₄ = 57.1.", "A polycrystal, by Hill's mean: bulk modulus 68.8 GPa, shear modulus 35.7 GPa, Young's modulus 91.3 GPa, Poisson's ratio 0.28. The crystal is so anisotropic that the mean is only a rough guide, since Reuss's and Voigt's bounds put the shear modulus between 30.1 and 41.3 GPa.", "With 1,372 k-points on the coarse mesh in place of 1,331, the bulk and shear moduli are 68.8 and 36.0 GPa, and single strains' stiffnesses move by up to 3%.", "Held at the hybrid's lattice and not its own, and with its atoms relaxed, r²SCAN gives a bulk modulus of 72.4 GPa and a shear modulus of 34.1 GPa."], "on_the_method": {"caveats": ["With 1,372 k-points on the coarse mesh in place of 1,331, the bulk and shear moduli are 68.8 and 36.0 GPa, and single strains' stiffnesses move by up to 3%."]}}, "run_times": {"this_calculation": ["r²SCAN relaxation in a fixed cell for the elastic constants (2 atoms, 22×22×22 k-mesh, 1 step): 19 s on 4 vCPUs (Intel Xeon).", "r²SCAN relaxation in a fixed cell for the elastic constants, 2 runs (2 atoms, 22×22×22 k-mesh, 1 step): 10 to 19 s each on 16 vCPUs.", "HSEsol relaxation in a fixed cell for the elastic constants, 2 runs (2 atoms, 11×11×11 k-mesh, 1 step): 78 s to 1.7 min each on 16 vCPUs (AMD EPYC).", "r²SCAN single point for the elastic constants, 4 runs (2 atoms): from 16 s (11×11×11 k-mesh) to 17 s (1,372 k-points) on 4 vCPUs (Intel Xeon), summing to 67 s.", "r²SCAN single point for the elastic constants, 2 runs (2 atoms, 22×22×22 k-mesh): 53 to 54 s each on 4 vCPUs (Intel Xeon).", "HSEsol single point for the elastic constants, 2 runs (2 atoms, 1,372 k-points): 96 s each on 16 vCPUs (AMD EPYC).", "Together these used 2.0 vCPU-hours."]}}